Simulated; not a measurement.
{"formula": "Cu6Au5Sb", "space_group": "Immm", "property": "Bader charges", "method": {"name": "r²SCAN, with Bader's analysis of the density", "program": "our DFT code", "known_error": "In our tests on over 100 crystals, our DFT code's and VASP's mean charges of an element differed by 0.01 e in the median, and by about 0.3 e at most, in perchlorates, where our DFT code's match a calculation with all the electrons."}, "notes": ["Sites are numbered by element in the order of the structure's list, and are given only where an element's atoms differ by 0.05 e or more.", "A Bader charge is not an oxidation state: in a salt it's usually smaller, and in an alloy it also counts how the atoms share the space.", "Our own script averages the atoms' charges, and gives any maximum of the density on a bond between two like atoms of a non-metal or metalloid to those atoms.", "Electrons between the atoms, as in an electride, count as an atom's unless the density has a maximum there.", "The values leave out spin–orbit coupling."], "structure": {"cell": {"a": 4.15, "b": 6.975, "c": 12.456}, "sites": [["Cu", "4g", 0, 0.2422, 0], ["Cu", "8l", 0, 0.2533, 0.331], ["Au", "2b", 0, 0.5, 0.5], ["Au", "4i", 0, 0, 0.1661], ["Au", "4j", 0.5, 0, 0.3302], ["Sb", "2c", 0.5, 0.5, 0]], "relaxed_in": "r²SCAN", "starting_structure": "a calculated one from the Alexandria database"}, "values": {"mean_charges_e": {"Cu": 0.32, "Au": -0.42, "Sb": 0.19}, "charges_of_unlike_sites_e": {"Au1": -0.39, "Au2": -0.38, "Au3": -0.47}, "mean_basin_volumes_Å3": {"Cu": 11.3, "Au": 18.6, "Sb": 19.4}}, "ground_state": {"method": "r²SCAN", "program": "our DFT code", "energy_above_hull_meV_per_atom": 50, "magnetic_order": "none"}, "run_times": {"this_property": ["Our DFT code, r²SCAN single point with Bader charges (12 atoms, 480 k-points): 89 s on 4 vCPUs (Intel Xeon)."]}}